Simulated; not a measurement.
{"formula": "BaSrAuSi3", "space_group": "Fmmm", "property": "Bader charges", "method": {"name": "r²SCAN, with Bader's analysis of the density", "program": "our DFT code", "known_error": "In our tests on over 100 crystals, our DFT code's and VASP's mean charges of an element differed by 0.01 e in the median, and by about 0.3 e at most, in perchlorates, where our DFT code's match a calculation with all the electrons."}, "notes": ["A Bader charge is not an oxidation state: in a salt it's usually smaller, and in an alloy it also counts how the atoms share the space.", "Our own script averages the atoms' charges, and gives any maximum of the density on a bond between two like atoms of a non-metal or metalloid to those atoms.", "Electrons between the atoms, as in an electride, count as an atom's unless the density has a maximum there.", "The values leave out spin–orbit coupling."], "values": {"mean_charges_e": {"Ba": 1.22, "Sr": 1.43, "Au": -1.26, "Si": -0.46}, "mean_basin_volumes_Å3": {"Ba": 26.4, "Sr": 20.2, "Au": 30.7, "Si": 24.2}}, "structure": {"cell": {"a": 8.45, "b": 9.748, "c": 14.563}, "sites": [["Ba", "8h", 0, 0.2478, 0], ["Sr", "8f", 0.25, 0.25, 0.25], ["Au", "8i", 0, 0, 0.3314], ["Si", "8i", 0, 0, 0.1636], ["Si", "16n", 0.2457, 0, 0.0827]], "relaxed_in": "r²SCAN", "starting_structure": "a calculated one from the Open Quantum Materials Database"}, "ground_state": {"method": "r²SCAN", "program": "our DFT code", "energy_above_hull_meV_per_atom": 6, "magnetic_order": "none"}, "run_times": {"this_property": ["Our DFT code, r²SCAN single point with Bader charges (12 atoms, 288 k-points): 12 s on 16 vCPUs (AMD EPYC)."]}}